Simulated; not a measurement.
{"formula": "C6H16N2O6P2Pb", "space_group": "C2/c", "property": "Bader charges", "method": {"name": "r²SCAN+rVV10, with Bader's analysis of the density", "program": "our DFT code", "known_error": "In our tests on over 100 crystals, our DFT code's and VASP's mean charges of an element differed by 0.01 e in the median, and by about 0.3 e at most, in perchlorates, where our DFT code's match a calculation with all the electrons."}, "notes": ["Sites are numbered by element in the order of the structure's list, and are given only where an element's atoms differ by 0.05 e or more.", "A Bader charge is not an oxidation state: in a salt it's usually smaller, and in an alloy it also counts how the atoms share the space.", "Our own script averages the atoms' charges, and gives any maximum of the density on a bond between two like atoms of a non-metal or metalloid to those atoms.", "The values leave out spin–orbit coupling.", "The remaining notes are on the crystal's structure and ground state.", "The gap in r²SCAN+rVV10 is typically 20 to 30% too narrow, by our tests.", "With spin–orbit coupling a gap in r²SCAN+rVV10 is usually too narrow, so it needn't be nearer the real one than the gap without."], "values": {"mean_charges_e": {"N": -1.08, "H": 0.13, "Pb": 1.41, "C": 0.07, "P": 3.65, "O": -1.52}, "charges_of_unlike_sites_e": {"H1": 0.04, "H2": 0.02, "H3": 0.06, "H4": 0.06, "H5": 0.04, "H6": 0.67, "H7": 0.08, "H8": 0.08, "C1": 0.3, "C2": 0.29, "C3": -0.36}, "mean_basin_volumes_Å3": {"N": 9.2, "H": 5.5, "Pb": 24.4, "C": 8.6, "P": 3.5, "O": 17.6}}, "structure": {"cell": {"a": 17.148, "b": 8.774, "c": 8.237, "beta": 105.54}, "sites": [["N", "8f", 0.0888, 0.2428, 0.3476], ["H", "8f", 0.0505, 0.1191, 0.1228], ["H", "8f", 0.0479, 0.2036, 0.5646], ["H", "8f", 0.0722, 0.0056, 0.3055], ["H", "8f", 0.1386, 0.3091, 0.5992], ["H", "8f", 0.1398, 0.1085, 0.5649], ["H", "8f", 0.1934, 0.1523, 0.945], ["H", "8f", 0.204, 0.1628, 0.3305], ["H", "8f", 0.1998, 0.3559, 0.3927], ["Pb", "4e", 0, 0.4834, 0.25], ["C", "8f", 0.0443, 0.113, 0.2509], ["C", "8f", 0.1048, 0.2138, 0.5299], ["C", "8f", 0.1671, 0.2672, 0.3078], ["P", "8f", 0.1585, 0.3372, 0.0955], ["O", "8f", 0.0822, 0.4339, 0.0505], ["O", "8f", 0.1425, 0.1985, 0.9694], ["O", "8f", 0.236, 0.4183, 0.0962]], "relaxed_in": "r²SCAN+rVV10", "starting_structure": "a measured one from the Crystallography Open Database"}, "ground_state": {"method": "r²SCAN+rVV10", "program": "our DFT code", "energy_above_hull_meV_per_atom": 126, "magnetic_order": "none"}, "run_times": {"this_property": ["Our DFT code, r²SCAN+rVV10 single point with Bader charges (66 atoms, 72 k-points): 36 s on 16 vCPUs (AMD EPYC)."]}}